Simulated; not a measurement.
{"formula": "NbCoIrZn", "space_group": "F-43m", "property": "magnetocrystalline anisotropy and orbital moments", "method": {"name": "r²SCAN with spin–orbit coupling, in the projected form, by second variation, summed by tetrahedra", "program": "dft", "known_error": "On 20 ferromagnetic metals in our tests, given their measured structures and orders, it had the measured easy direction for 16 and the anisotropy constant within a factor of two for 10, but another order can reverse its sign. r²SCAN has no unique form for spins that can tilt. On 60 random magnets with small cells, in the DFT code but with smearing, older PAW data and coarser k-meshes, the spin–orbit part in its multicollinear form, which we trust less, differed from the projected form's by a median of 21%, and had the other sign for 6. In the projected form, second variation came within 10% of self-consistent runs for 56 of the 58 of those that had both."}, "notes": ["With so heavy an element, second variation can be a third off a self-consistent result.", "The anisotropy is for 0 K, and includes the dipolar energy. We haven't tested the orbital moments against measurements.", "The remaining notes are on the crystal's structure and ground state.", "r²SCAN can give a metal moments that are too large, or that the real one lacks, and can choose the wrong order."], "caution": "The crystal's structure or ground state is in some doubt; see the notes after the results.", "values": {"anisotropy_constant_MJ_per_m3": -0.45, "anisotropy_energy_meV_per_magnetic_atom": -0.16, "easy_plane_at_right_angles_to": "b", "direction_is_clear_of_the_k_point_error": true, "orbital_moments_μB": {"spins along b": {"Co": 0.045, "Ir": 0.03}, "spins along a": {"Co": 0.04, "Ir": 0.015}}}, "structure": {"cell": {"a": 6.098}, "sites": [["Nb", "4a", 0, 0, 0], ["Co", "4c", 0.25, 0.25, 0.25], ["Ir", "4d", 0.75, 0.75, 0.75], ["Zn", "4b", 0.5, 0.5, 0.5]], "relaxed_in": "r²SCAN", "starting_structure": "a calculated one from the Alexandria database"}, "ground_state": {"method": "r²SCAN", "program": "dft", "energy_above_hull_meV_per_atom": 0, "magnetic_order": "antiferromagnetic"}, "notes_on_the_results": {"notes": ["In the calculated order, spins are opposed in 2/3 of the Co–Co pairs at 4.31 Å and in none at 6.09 Å. The real crystal's pattern can be another.", "Spin–orbit coupling is added to the collinear state by second variation. In r²SCAN the spin moments within atomic spheres are Co ±1.59, Ir ±0.11 μB.", "The spins lie in the plane at right angles to b. Along b they cost 0.159 meV per magnetic atom more, so K = −0.45 MJ/m³, to within about 0.08 from the k-points and how they are summed.", "In meV per magnetic atom, the energy along a less that along b is made of −0.206 from spin–orbit coupling in second variation with smearing, +0.057 from removing the smearing and −0.009 from the dipolar fields between the atoms (without a sample's shape). Half the change in each element's spin–orbit energy is Nb −0.276, Co +0.128, Ir −0.058, Zn +0.009. That splits what two elements cause together equally between them, and would add up to the first part if second order were exact.", "Orbital moments are means over a site's atoms, projected on orthogonalised (Löwdin) atomic orbitals, in second variation, and positive where parallel to the atom's spin.", "The dipolar part is summed over the spin density of the run without spin–orbit coupling. It leaves out each atom's field on itself, taking an atom to be all the points that lie nearest to it.", "In its projected form, r²SCAN sees the spin density only along the direction that is being tested, so a tilt of the spins away from that direction has no exchange field.", "The finest k-mesh has 11,664 points. The directions' energies are summed on it by tetrahedra, which have no smearing but converge more slowly with the k-mesh. The density, the spin and orbital moments and the elements' shares have a Gaussian smearing of 0.1 eV. The PAW data and the cutoff, of 627 eV, are the defaults of the DFT code.", "The remaining notes are on the crystal's structure and ground state.", "The crystal's relaxation moved far from the starting structure.", "The crystal's relaxation began in space group I-4m2 with 4 atoms in the primitive cell, and ended within 0.03 Å of the higher symmetry of space group F-43m."]}, "run_times": {"this_property": ["r²SCAN single point (8 atoms, 432 k-points, spin-polarised): 45 s on 4 vCPUs (Intel Xeon).", "NumPy and SciPy, dipolar sum over the spin density: 5 s on 4 vCPUs (Intel Xeon).", "r²SCAN single point with force-theorem magnetic anisotropy, continued from the converged state, 2 runs (8 atoms, 432 k-points, spin-polarised): 5.2 min (3,456-point k-mesh for the non-self-consistent bands) and 14 min (11,664-point k-mesh for the non-self-consistent bands) on 4 vCPUs (Intel Xeon).", "Together these used 79 vCPU-minutes."]}}